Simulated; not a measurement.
{"formula": "CrPd5Sb", "space_group": "P4/mmm", "property": "plasma frequency and Fermi velocity", "method": {"name": "r²SCAN", "program": "The DFT code and BoltzTraP2 26.3.1", "known_error": "In our tests on 28 metals, its plasma frequencies missed the measured ones by 13% in the median and were mostly too high, most of all in the magnets Fe and FeSn, at 1.7 and 2.6 times the measured."}, "notes": ["BoltzTraP2 interpolated the bands from 556 irreducible k-points. The sums over the Fermi surface are at 300 K, without spin–orbit coupling. The plasma frequency is Drude's, unscreened. All electrons are taken to have one mean free path λ, which isn't calculated. Correlations that make electrons heavier are left out.", "These are the figures of the magnetic order that is given, and can change much with that order.", "The remaining notes are on the crystal's structure and ground state.", "r²SCAN puts the magnetic metals Cr, Fe and Co too low in energy beside many of their compounds, so one that has been made can seem unstable, most of all where that element is among its competing phases.", "r²SCAN can give a metal moments that are too large, or that the real one lacks, and can choose the wrong order."], "structure": {"cell": {"a": 3.974, "c": 7.371}, "sites": [["Cr", "1a", 0, 0, 0], ["Pd", "1c", 0.5, 0.5, 0], ["Pd", "4i", 0, 0.5, 0.2632], ["Sb", "1d", 0.5, 0.5, 0.5]], "relaxed_in": "r²SCAN", "starting_structure": "a calculated one from the Alexandria database"}, "values": {"plasma_frequency_eV": 3.68, "rms_fermi_velocity_1e5_m_per_s": 4.24, "resistivity_times_mean_free_path_1e-16_ohm_m2": 16.4, "lowest_plasma_frequency_eV": 3.63, "highest_plasma_frequency_eV": 3.79, "resistivity_times_mean_free_path_along_best_axis_1e-16_ohm_m2": 15.3, "resistivity_times_mean_free_path_along_worst_axis_1e-16_ohm_m2": 17.0}, "ground_state": {"method": "r²SCAN", "program": "dft", "energy_above_hull_meV_per_atom": 25, "magnetic_order": "antiferromagnetic"}, "notes_on_the_results": {"notes": ["The plasma frequency is 3.63 eV in the ab plane and 3.79 along c, with a root mean square of 3.68. On their own k-mesh, these sums have 0.48 states per eV and atom at the Fermi level.", "The resistivity times λ is 17.0 × 10⁻¹⁶ Ω m² in the ab plane and 15.3 along c, with a harmonic mean of 16.4."]}, "run_times": {"this_property": ["r²SCAN single point with band energies, 8 runs (14 atoms, 392 k-points, spin-polarised): from 26 s (bands at 46 k-points) to 71 s (bands at 320 k-points) on 16 vCPUs (AMD EPYC), summing to 6.4 min.", "BoltzTraP2, band interpolation and Boltzmann transport, 4 runs (14 atoms, 18 bands): from 5 s (46 irreducible k-points) to 12 s (556 irreducible k-points) on 4 vCPUs (AMD EPYC), summing to 33 s.", "Together these used 1.7 vCPU-hours."]}}